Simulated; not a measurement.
{"formula": "ErNiGe2", "space_group": "Immm", "property": "relaxed structure and formation energy", "method": {"name": "r²SCAN", "program": "our DFT code", "known_error": "On compounds of trivalent lanthanides with 4f in the core in our tests, it missed measured volumes by 1.5% and five formation enthalpies by 0.1 eV per atom on average. Its competing phases and elements may have used any of our builds. Put on one zero, their energies agreed within 0.13 meV per atom in nine of ten, but about one magnetic run in fifty ended in another state."}, "notes": ["A learned potential took the relaxation's first steps, and DFT finished it. No distortion of lower symmetry was looked for, except any that an order of spins or orbitals brings, so the crystal may be unstable against one.", "The hull is built from a list of measured and predicted phases of these elements, in the same method. Most of those were relaxed by a learned potential and then loosely by DFT, which in a few left the potential's cell as it was.", "The states at the Fermi level are averaged over about 0.1 eV.", "A label such as Er1 counts that element's sites, in the structure's order.", "The formation energy is relative to hcp Er (taken without spin, though weak 5d moments would lower that metal by about 20 meV per atom in r²SCAN with 4f frozen), ferromagnetic fcc Ni and diamond Ge.", "Er is calculated as trivalent, with its 4f electrons held in the core, so their moment and levels are left out. Its PAW file is pslibrary's, regenerated with an added f projector that was set by agreement with VASP.", "Holding 4f in the core leaves false steps in formation energy from one lanthanide to the next. The energy above the hull mostly cancels these steps. A frozen 4f shell overstates the lanthanides' contraction."], "structure": {"cell": {"a": 4.114, "b": 8.416, "c": 15.811}, "sites": [["Er", "4g", 0, 0.2408, 0], ["Er", "4i", 0, 0, 0.2038], ["Ni", "8l", 0, 0.2498, 0.3521], ["Ge", "4i", 0, 0, 0.421], ["Ge", "4j", 0.5, 0, 0.0769], ["Ge", "8l", 0, 0.3421, 0.1968]], "relaxed_in": "r²SCAN", "before_relaxation": {"source": "a measured one from the Crystallography Open Database", "space_group": "Immm", "cell": {"a": 4.114, "b": 8.43, "c": 15.741}, "sites": [["Er", "4g", 0, 0.2398, 0], ["Er", "4i", 0, 0, 0.204], ["Ni", "8l", 0, 0.251, 0.3522], ["Ge", "4i", 0, 0, 0.4204], ["Ge", "4j", 0.5, 0, 0.077], ["Ge", "8l", 0, 0.3432, 0.1958]]}}, "values": {"formation_energy_eV_per_atom": -0.726, "energy_above_hull_meV_per_atom": 0, "band_gap_eV": 0.0, "states_at_fermi_level_per_eV_per_atom": 0.35, "unenhanced_sommerfeld_coefficient_mJ_per_K2_per_mol_of_atoms": 0.82, "density_g_per_cm3": 9.01, "volume_Å3_per_atom": 17.11, "magnetic_order_without_4f_moments": "none", "dimensions_of_bonding": 3, "is_polar": false, "nearest_neighbours_Å": {"Ni–Ge": 2.33, "Er–Ge": 2.87, "Er–Ni": 3.07}, "neighbours": {"Er1": "4 Ni at 3.12 Å and 10 Ge (4 at 3.13, 2 at 3.23 and 4 at 3.25 Å)", "Er2": "8 Ge (2 at 2.87, 2 at 2.88 and 4 at 2.91 Å) and 6 Ni (4 at 3.07 and 2 at 3.15 Å) [1 more Ge at 3.43 Å]", "Ni": "5 Ge at 2.33 to 2.57 Å and 5 Er (2 at 3.07, 2 at 3.12 and 1 at 3.15 Å)", "Ge1": "2 Ni at 2.37 Å, 1 Ge at 2.50 Å and 4 Er at 3.25 Å [4 more Ge at 3.08 Å]", "Ge2": "2 Ni at 2.39 Å, 1 Ge at 2.43 Å and 6 Er (2 at 2.87 and 4 at 3.13 Å)", "Ge3": "3 Ni (2 at 2.33 and 1 at 2.57 Å), 1 Ge at 2.66 Å and 4 Er (1 at 2.88, 2 at 2.91 and 1 at 3.23 Å) [4 more Ge at 3.08 Å]"}, "shortest_distances_of_other_pairs_Å": {"Er–Er": 3.81, "Ni–Ni": 3.83}, "lowest_mixture_of_other_formulas": [{"formula": "Er4Ni3Ge8", "space_group": "Pmm2", "share_of_atoms": 0.75, "formation_energy_eV_per_atom": -0.711, "structure_is_by_analogy": true}, {"formula": "ErNi2Ge2", "space_group": "I4/mmm", "share_of_atoms": 0.25, "formation_energy_eV_per_atom": -0.707, "structure_is_from": "the Materials Project"}], "energy_above_that_mixture_meV_per_atom": -16}, "measured": ["Measured at an unlisted temperature: a = 4.114 Å, b = 8.430 Å and c = 15.741 Å (Salvador et al., Inorganic Chemistry, 2004; COD 4310638). The relaxed volume is 0.3% larger. In the measured cell, the relaxed fractional coordinates put every atom within 0.02 Å of its measured place.", "Measured: volume 17.06 Å³/atom (293 K, diffraction)."], "notes_on_the_results": {"notes": ["Another structure of this formula, one from the Materials Project in space group Cmcm, lies 8 meV per atom above the crystal.", "The relaxed crystal is itself among the listed phases, one from the Materials Project, and the Materials Project or the COD lists a sample in its space group.", "No lower state came from starting with parallel or opposed spins."]}, "run_times": {"relaxation_and_ground_state": ["Our DFT code, r²SCAN single point, 13 runs: from 18 s (16 atoms, 135 k-points, light settings) to 8.7 min (32 atoms, 96 k-points, spin-polarised, light settings) on 4 vCPUs, summing to 16 min.", "Our DFT code, r²SCAN relaxation, 2 runs (16 atoms): 34 s (135 k-points, 5 steps) and 50 s (384 k-points, 4 steps) on 4 vCPUs.", "Our DFT code, r²SCAN single point with band energies (16 atoms, 192 k-points, bands at 176 k-points): 60 s on 4 vCPUs (Intel Xeon 6975P-C).", "Together these used 75 vCPU-minutes."]}}